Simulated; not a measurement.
{"formula": "BaPdSb", "space_group": "P-6m2", "property": "plasma frequency and Fermi velocity", "method": {"name": "r²SCAN+rVV10", "program": "The DFT code and BoltzTraP2 26.3.1", "known_error": "In our tests on 28 metals, its plasma frequencies missed the measured ones by 13% in the median and were mostly too high, most of all in the magnets Fe and FeSn, at 1.7 and 2.6 times the measured."}, "notes": ["BoltzTraP2 interpolated the bands from 440 irreducible k-points. The sums over the Fermi surface are at 300 K, without spin–orbit coupling. The plasma frequency is Drude's, unscreened. All electrons are taken to have one mean free path λ, which isn't calculated. Correlations that make electrons heavier are left out."], "structure": {"cell": {"a": 4.577, "c": 4.903}, "sites": [["Ba", "1a", 0, 0, 0], ["Pd", "1d", "1/3", "2/3", 0.5], ["Sb", "1f", "2/3", "1/3", 0.5]], "relaxed_in": "r²SCAN+rVV10", "starting_structure": "a calculated one, made by putting other elements into a structure from the Materials Project or the Crystallography Open Database and relaxing it with the learned potential PET-OMat"}, "values": {"plasma_frequency_eV": 4.21, "rms_fermi_velocity_1e5_m_per_s": 6.1, "resistivity_times_mean_free_path_1e-16_ohm_m2": 18.8, "lowest_plasma_frequency_eV": 1.5, "highest_plasma_frequency_eV": 5.04, "resistivity_times_mean_free_path_along_best_axis_1e-16_ohm_m2": 13.7, "resistivity_times_mean_free_path_along_worst_axis_1e-16_ohm_m2": 76.0}, "ground_state": {"method": "r²SCAN+rVV10", "program": "dft", "energy_above_hull_meV_per_atom": 0, "magnetic_order": "none"}, "notes_on_the_results": {"notes": ["The plasma frequency is 5.04 eV in the ab plane and 1.50 along c, with a root mean square of 4.21. On their own k-mesh, these sums have 0.54 states per eV and atom at the Fermi level.", "The resistivity times λ is 13.7 × 10⁻¹⁶ Ω m² in the ab plane and 76.0 along c, with a harmonic mean of 18.8."]}, "run_times": {"this_property": ["r²SCAN+rVV10 single point with band energies, 5 runs (3 atoms, 648 k-points): from 13 s (bands at 84 k-points) to 24 s (bands at 320 k-points) on 4 vCPUs (AMD EPYC), summing to 99 s.", "BoltzTraP2, band interpolation and Boltzmann transport, 3 runs (3 atoms, 2 bands): from 8 s (84 irreducible k-points) to 8 s (440 irreducible k-points) on 4 vCPUs (AMD EPYC), summing to 24 s.", "Together these used 8.2 vCPU-minutes."]}}